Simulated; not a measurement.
{"material": "Pt on CdTe(001)", "family": "semiconductors under one contact", "design": {"semiconductor": "CdTe", "face": "(001)", "contact": "Pt"}, "name": "Pt on CdTe(001)", "semiconductor": "CdTe", "semiconductor_face": "(001)", "contact": "Pt", "contact_structure": "fcc", "contact_space_group": "Fm-3m", "spin": "none, so any magnetic order is left out", "terminating_element": null, "segregated_element": null, "method": "Periodic cells of alternating semiconductor and contact, each with two interfaces and its own orientation of the contact, which takes the strain. The learned potential PET-MAD chose each cell's endings and arrangement. Our DFT code then relaxed all but the semiconductor's middle in r²SCAN (PAW, 480 eV). A barrier joins r²SCAN's Fermi level to the bulk's HSE06 band edges through the electrostatic potential in that middle, with spin–orbit coupling in the valence edge. It and the interface energy are means of the cell's two interfaces. The interface energy is against the bulk semiconductor and the strained contact, whose strain energy is the learned potential's, at the chemical potentials given, which are in the middle of any range that is left free, and against the pure element for any added atoms. That with no reservoir has each cell at the potentials that favour it least, of those that the two crystals allow. A relaxation has settled once its forces are under 0.12 eV/Å and the next step promises under 0.03 eV, or once they are under 0.35 eV/Å and two steps have gained under 0.03 eV.", "check_against_measurements": {"summary": "The calculated electron barriers were compared with 84 published values, for cleanly laid metals and a few silicides on 16 semiconductors, and their difference between two semiconductors under one contact was 0.42 eV off (root mean square), or 0.38 eV without two partly finished cases. Diamond, SiC, GaN and ZnO were then set aside, as their barriers had been 0.6 to 1.2 eV off in separate checks of changing the contact, and on the other eleven it was 0.30 eV off, against 0.58 eV for predicting none, with barriers that were 0.16 eV too low on average, and nearly 0.4 eV on ZnS, ZnTe and CdTe. The difference between two contacts on one III–V crystal was worse than predicting none, and so was that between two nitrides or other such compounds on Si or Ge. On Ge, counting a later comparison, six of the seven contacts that were calculated under 0.35 eV measure 0.49 to 0.60. The ordered alloys, InAs, GaSb, AlSb, AlP, BP, BAs, BeTe, CdSe, the polar faces of CdS, compound contacts on any of these but Si and Ge, hole barriers, interface energies and the effect of changing the face are unchecked.", "properties": {"electron barrier": {"bar": "missed, with an error in a change of 0.42 eV, against a bar of 0.40 and 1.50 for predicting no change, once two partly finished cases are counted", "least_change_taken_as_resolved": "0.45 eV"}}, "failed": {"a barrier's change between two contacts on one III–V crystal": "an error in a change of 0.22 eV, against a bar of 0.40 and 0.17 for predicting no change", "a barrier's change between two nitrides or other such compounds on Si or Ge": "an error in a change of 0.36 eV, against a bar of 0.40 and 0.26 for predicting no change"}}, "notes": ["every interface is clean and at 0 K; the search lets the outer 3 to 4 Å of each crystal mix, which for a reactive metal can take up most or all of the contact, as that may be only 11 Å thick", "the search is short and can miss the lowest arrangement, and the barriers have no image lowering or band bending", "the k-mesh is shifted to leave out the zone's centre, so states at a band's very edge aren't sampled; a negative barrier means that the Fermi level lies in the band, and its size is rough", "VASP supplied the band edges' small steps from the k-mesh to the true extrema, and the spin–orbit shift"], "caution": "Some of these results are doubtful; see the notes after them.", "electron_barrier_eV": 0.34, "hole_barrier_eV": 0.91, "hse06_band_gap_eV": 1.24, "interface_energy_J_per_m2": 0.45, "interface_energy_with_no_reservoir_J_per_m2": 0.64, "values_are": "means over the cells", "cells_without_a_result": 0, "barrier_standard_error_eV": 0.08, "barrier_standard_error_is": "from the 0.14 eV by which such a contact's cells usually scatter", "chemical_potentials_against_the_elements_eV": {"Cd": -0.57, "Te": -0.57, "Pt": 0.0}, "cells": [{"contact_face": "(311)", "contact_strains_percent": [5.3, -4.7], "area_angstrom2": 64.6, "formula": "Cd22Pt55Te24", "electron_barrier_eV": 0.35, "hole_barrier_eV": 0.89, "interface_energy_J_per_m2": 0.41, "rough_electron_barriers_at_the_semiconductors_upper_and_lower_faces_from_the_field_in_its_middle_eV": [0.45, 0.25], "k_mesh": [4, 4, 1], "largest_force_eV_per_angstrom": 0.047, "relaxation_settled": true, "thickest_mixed_layer_angstrom": 0.8, "contact_atoms": 55, "contact_atoms_over_3.6_angstrom_from_the_semiconductors": 33, "structure_from_the_learned_potential": {"lattice_angstrom": [[4.639, 4.639, 0.0], [-9.278, 4.639, 0.0], [1.074, -3.105, 37.275]], "species": ["Pt", "Pt", "Pt", "Pt", "Pt", "Pt", "Pt", "Pt", "Pt", "Pt", "Pt", "Cd", "Pt", "Pt", "Pt", "Te", "Te", "Te", "Cd", "Cd", "Cd", "Te", "Te", "Te", "Cd", "Cd", "Cd", "Te", "Te", "Te", "Cd", "Cd", "Cd", "Te", "Te", "Te", "Cd", "Cd", "Cd", "Te", "Te", "Te", "Cd", "Cd", "Cd", "Te", "Te", "Te", "Cd", "Cd", "Cd", "Te", "Te", "Te", "Cd", "Cd", "Cd", "Te", "Te", "Te", "Pt", "Pt", "Pt", "Pt", "Pt", "Pt", "Pt", "Pt", "Pt", "Pt", "Pt", "Pt", "Pt", "Pt", "Pt", "Pt", "Pt", "Pt", "Pt", "Pt", "Pt", "Pt", "Pt", "Pt", "Pt", "Pt", "Pt", "Pt", "Pt", "Pt", "Pt", "Pt", "Pt", "Pt", "Pt", "Pt", "Pt", "Pt", "Pt", "Pt", "Pt"], "cartesian_positions_angstrom": [[-8.203, 4.485, -15.025], [0.149, 4.478, -14.973], [2.94, 4.462, -14.992], [-2.699, 4.487, -14.947], [-5.48, 4.452, -14.91], [-1.419, 2.313, -13.811], [-5.13, 6.956, -13.777], [1.332, 2.289, -13.786], [-2.412, 7.052, -13.756], [-4.304, 2.297, -13.712], [-1.122, 4.769, -12.543], [-0.146, 0.258, -12.52], [-4.184, 4.782, -12.442], [1.646, 4.811, -12.453], [-6.888, 4.472, -11.74], [-6.558, 7.13, -11.613], [-2.684, 2.738, -11.586], [-2.533, 6.489, -11.222], [0.204, 4.598, -10.126], [-5.025, 4.588, -9.754], [-8.673, 4.631, -9.7], [-0.009, 2.378, -8.287], [0.012, 6.852, -8.229], [-4.665, 6.948, -8.126], [-2.321, 2.324, -6.563], [-2.284, 6.937, -6.544], [2.25, 2.34, -6.535], [-2.32, 4.639, -4.92], [-6.959, 4.639, -4.92], [2.32, 4.639, -4.92], [0.0, 0.0, -3.28], [0.0, 4.639, -3.28], [-4.639, 4.639, -3.28], [0.0, 2.32, -1.64], [0.0, 6.959, -1.64], [-4.639, 6.959, -1.64], [-2.32, 6.959, 0.0], [2.32, 2.32, 0.0], [-2.32, 2.32, 0.0], [-6.959, 4.639, 1.64], [2.32, 4.639, 1.64], [-2.32, 4.639, 1.64], [0.0, 4.639, 3.28], [-4.639, 4.639, 3.28], [0.0, 0.0, 3.28], [0.0, 6.959, 4.92], [-4.639, 6.959, 4.92], [0.0, 2.32, 4.92], [2.327, 2.295, 6.558], [-2.329, 2.28, 6.554], [-2.314, 7.046, 6.555], [-2.33, 4.658, 8.145], [2.277, 4.611, 8.217], [-6.859, 4.668, 8.262], [-0.01, 0.242, 9.826], [-0.103, 4.251, 9.874], [-4.407, 4.753, 10.065], [-2.268, 7.243, 11.401], [-6.762, 6.906, 11.569], [-2.887, 2.206, 11.57], [-0.152, 2.199, 11.636], [-2.751, 4.82, 12.505], [-8.336, 4.485, 12.559], [-5.521, 4.73, 12.537], [0.03, 4.786, 12.593], [2.873, 4.691, 12.661], [-4.296, 2.61, 13.803], [-5.172, 7.171, 13.886], [1.304, 2.596, 13.953], [-1.519, 2.637, 13.966], [-2.408, 7.183, 13.98], [-0.27, 0.426, 15.09], [-6.776, 5.077, 15.083], [-4.005, 5.044, 15.089], [-1.211, 5.082, 15.104], [1.561, 5.124, 15.116], [-3.759, 7.554, 16.318], [-5.58, 2.926, 16.282], [2.734, 2.927, 16.32], [-2.812, 2.932, 16.334], [-0.035, 2.924, 16.306], [-2.56, 5.395, 17.499], [0.231, 5.392, 17.503], [-5.353, 5.387, 17.5], [-1.632, 0.758, 17.517], [-8.144, 5.386, 17.504], [-1.387, 3.22, 18.714], [1.382, 3.216, 18.709], [-4.168, 3.217, 18.694], [-5.113, 7.859, 18.704], [-2.317, 7.852, 18.692], [-0.226, 1.046, 19.92], [-6.725, 5.678, 19.878], [1.648, 5.691, 19.91], [-3.925, 5.681, 19.873], [-1.108, 5.677, 19.871], [-3.666, 8.158, 21.111], [-5.523, 3.508, 21.072], [2.813, 3.514, 21.089], [-2.764, 3.522, 21.116], [0.026, 3.521, 21.128]]}, "structure_relaxed_in_r2scan": {"lattice_angstrom": [[4.639, 4.639, 0.0], [-9.278, 4.639, 0.0], [1.111, -3.093, 37.251]], "species": ["Pt", "Pt", "Pt", "Pt", "Pt", "Pt", "Pt", "Pt", "Pt", "Pt", "Pt", "Cd", "Pt", "Pt", "Pt", "Te", "Te", "Te", "Cd", "Cd", "Cd", "Te", "Te", "Te", "Cd", "Cd", "Cd", "Te", "Te", "Te", "Cd", "Cd", "Cd", "Te", "Te", "Te", "Cd", "Cd", "Cd", "Te", "Te", "Te", "Cd", "Cd", "Cd", "Te", "Te", "Te", "Cd", "Cd", "Cd", "Te", "Te", "Te", "Cd", "Cd", "Cd", "Te", "Te", "Te", "Pt", "Pt", "Pt", "Pt", "Pt", "Pt", "Pt", "Pt", "Pt", "Pt", "Pt", "Pt", "Pt", "Pt", "Pt", "Pt", "Pt", "Pt", "Pt", "Pt", "Pt", "Pt", "Pt", "Pt", "Pt", "Pt", "Pt", "Pt", "Pt", "Pt", "Pt", "Pt", "Pt", "Pt", "Pt", "Pt", "Pt", "Pt", "Pt", "Pt", "Pt"], "cartesian_positions_angstrom": [[-8.208, 4.485, -14.992], [0.13, 4.474, -14.993], [2.919, 4.469, -14.982], [-2.706, 4.478, -14.952], [-5.484, 4.469, -14.946], [-1.428, 2.313, -13.826], [-5.126, 6.948, -13.789], [1.296, 2.306, -13.815], [-2.407, 7.026, -13.766], [-4.299, 2.291, -13.767], [-1.098, 4.795, -12.557], [-0.161, 0.25, -12.518], [-4.2, 4.766, -12.472], [1.645, 4.806, -12.461], [-6.888, 4.456, -11.736], [-6.572, 7.125, -11.629], [-2.669, 2.764, -11.601], [-2.551, 6.471, -11.222], [0.198, 4.625, -10.129], [-5.02, 4.575, -9.77], [-8.598, 4.636, -9.662], [-0.004, 2.392, -8.284], [0.016, 6.857, -8.205], [-4.668, 6.943, -8.118], [-2.31, 2.326, -6.568], [-2.298, 6.937, -6.548], [2.252, 2.341, -6.542], [-2.32, 4.639, -4.92], [-6.959, 4.639, -4.92], [2.32, 4.639, -4.92], [0.0, 0.0, -3.28], [0.0, 4.639, -3.28], [-4.639, 4.639, -3.28], [0.0, 2.32, -1.64], [0.0, 6.959, -1.64], [-4.639, 6.959, -1.64], [-2.32, 6.959, 0.0], [2.32, 2.32, 0.0], [-2.32, 2.32, 0.0], [-6.959, 4.639, 1.64], [2.32, 4.639, 1.64], [-2.32, 4.639, 1.64], [0.0, 4.639, 3.28], [-4.639, 4.639, 3.28], [0.0, 0.0, 3.28], [0.0, 6.959, 4.92], [-4.639, 6.959, 4.92], [0.0, 2.32, 4.92], [2.324, 2.306, 6.562], [-2.331, 2.266, 6.564], [-2.316, 7.042, 6.557], [-2.328, 4.654, 8.138], [2.278, 4.601, 8.231], [-6.849, 4.668, 8.242], [0.002, 0.226, 9.843], [-0.125, 4.223, 9.895], [-4.414, 4.751, 10.073], [-2.282, 7.191, 11.375], [-6.816, 6.881, 11.596], [-2.94, 2.17, 11.582], [-0.202, 2.182, 11.678], [-2.777, 4.786, 12.482], [-8.355, 4.435, 12.557], [-5.546, 4.744, 12.542], [-0.016, 4.791, 12.62], [2.831, 4.668, 12.675], [-4.308, 2.645, 13.83], [-5.178, 7.178, 13.926], [1.296, 2.589, 13.963], [-1.531, 2.653, 13.996], [-2.399, 7.161, 13.963], [-0.265, 0.434, 15.069], [-6.763, 5.071, 15.089], [-4.008, 5.042, 15.107], [-1.218, 5.086, 15.121], [1.56, 5.122, 15.108], [-3.754, 7.545, 16.317], [-5.586, 2.913, 16.284], [2.747, 2.91, 16.334], [-2.824, 2.93, 16.361], [-0.032, 2.919, 16.296], [-2.554, 5.396, 17.505], [0.236, 5.398, 17.501], [-5.349, 5.377, 17.513], [-1.627, 0.747, 17.495], [-8.138, 5.384, 17.491], [-1.371, 3.227, 18.713], [1.385, 3.219, 18.679], [-4.158, 3.229, 18.698], [-5.099, 7.866, 18.702], [-2.307, 7.858, 18.675], [-0.218, 1.057, 19.888], [-6.705, 5.695, 19.867], [1.656, 5.707, 19.882], [-3.907, 5.71, 19.872], [-1.108, 5.7, 19.877], [-3.639, 8.185, 21.079], [-5.492, 3.541, 21.05], [2.832, 3.535, 21.061], [-2.734, 3.548, 21.1], [0.053, 3.538, 21.093]]}}, {"contact_face": "(100)", "contact_strains_percent": [5.3, 5.3], "area_angstrom2": 43.0, "formula": "Cd16Pt40Te14", "electron_barrier_eV": 0.28, "hole_barrier_eV": 0.96, "interface_energy_J_per_m2": 0.5, "k_mesh": [4, 4, 1], "largest_force_eV_per_angstrom": 0.046, "relaxation_settled": true, "thickest_mixed_layer_angstrom": 0.0, "contact_atoms": 40, "contact_atoms_over_3.6_angstrom_from_the_semiconductors": 28, "structure_from_the_learned_potential": {"lattice_angstrom": [[4.639, 4.639, 0.0], [-4.639, 4.639, 0.0], [-0.552, -1.57, 37.725]], "species": ["Pt", "Pt", "Pt", "Pt", "Pt", "Pt", "Pt", "Pt", "Pt", "Pt", "Te", "Cd", "Cd", "Cd", "Te", "Te", "Cd", "Cd", "Te", "Te", "Cd", "Cd", "Te", "Te", "Cd", "Cd", "Te", "Te", "Cd", "Cd", "Te", "Te", "Cd", "Cd", "Te", "Te", "Cd", "Cd", "Cd", "Te", "Pt", "Pt", "Pt", "Pt", "Pt", "Pt", "Pt", "Pt", "Pt", "Pt", "Pt", "Pt", "Pt", "Pt", "Pt", "Pt", "Pt", "Pt", "Pt", "Pt", "Pt", "Pt", "Pt", "Pt", "Pt", "Pt", "Pt", "Pt", "Pt", "Pt"], "cartesian_positions_angstrom": [[-2.22, 4.626, -14.36], [0.61, 3.732, -14.335], [-1.234, 7.503, -14.301], [-0.425, 0.98, -14.298], [1.49, 6.495, -14.305], [1.473, 1.905, -12.571], [-0.323, 5.58, -12.508], [-1.269, 2.79, -12.389], [0.531, 8.362, -12.376], [2.492, 4.626, -12.31], [-2.215, 4.841, -10.859], [1.443, 6.418, -10.547], [0.75, 3.511, -10.51], [3.9, 4.493, -9.979], [-0.087, 2.152, -8.234], [-0.063, 6.932, -8.204], [-2.411, 2.362, -6.553], [2.199, 2.29, -6.552], [-2.32, 4.639, -4.92], [2.32, 4.639, -4.92], [4.639, 4.639, -3.28], [0.0, 4.639, -3.28], [0.0, 2.32, -1.64], [0.0, 6.959, -1.64], [2.32, 6.959, 0.0], [2.32, 2.32, 0.0], [-2.32, 4.639, 1.64], [2.32, 4.639, 1.64], [4.639, 4.639, 3.28], [0.0, 4.639, 3.28], [0.0, 2.32, 4.92], [0.0, 6.959, 4.92], [2.293, 7.071, 6.55], [2.365, 2.404, 6.556], [2.285, 4.693, 8.207], [-2.494, 4.713, 8.233], [-0.149, 0.718, 9.982], [-1.129, 3.857, 10.502], [1.777, 3.162, 10.539], [0.199, 6.822, 10.856], [-0.014, 2.118, 12.311], [3.721, 4.076, 12.371], [-1.852, 5.876, 12.383], [0.942, 4.927, 12.502], [-2.736, 3.132, 12.564], [1.854, 3.113, 14.301], [-3.663, 5.027, 14.29], [2.86, 5.841, 14.296], [-0.911, 3.996, 14.328], [-0.014, 6.822, 14.353], [0.026, 2.168, 16.145], [3.74, 4.029, 16.142], [-1.828, 5.886, 16.15], [-2.767, 3.097, 16.123], [0.96, 4.965, 16.138], [2.819, 5.887, 17.961], [1.87, 3.108, 17.952], [-3.684, 4.954, 17.955], [0.031, 6.81, 17.942], [-0.913, 4.015, 17.954], [0.946, 4.951, 19.761], [0.039, 2.168, 19.769], [3.728, 4.025, 19.762], [-1.831, 5.891, 19.757], [-2.767, 3.101, 19.778], [-0.915, 4.034, 21.58], [2.808, 5.887, 21.568], [1.883, 3.099, 21.573], [-3.687, 4.945, 21.597], [0.02, 6.813, 21.576]]}, "structure_relaxed_in_r2scan": {"lattice_angstrom": [[4.639, 4.639, 0.0], [-4.639, 4.639, 0.0], [-0.539, -1.573, 37.683]], "species": ["Pt", "Pt", "Pt", "Pt", "Pt", "Pt", "Pt", "Pt", "Pt", "Pt", "Te", "Cd", "Cd", "Cd", "Te", "Te", "Cd", "Cd", "Te", "Te", "Cd", "Cd", "Te", "Te", "Cd", "Cd", "Te", "Te", "Cd", "Cd", "Te", "Te", "Cd", "Cd", "Te", "Te", "Cd", "Cd", "Cd", "Te", "Pt", "Pt", "Pt", "Pt", "Pt", "Pt", "Pt", "Pt", "Pt", "Pt", "Pt", "Pt", "Pt", "Pt", "Pt", "Pt", "Pt", "Pt", "Pt", "Pt", "Pt", "Pt", "Pt", "Pt", "Pt", "Pt", "Pt", "Pt", "Pt", "Pt"], "cartesian_positions_angstrom": [[-2.229, 4.637, -14.364], [0.599, 3.716, -14.34], [-1.23, 7.497, -14.302], [-0.44, 0.982, -14.303], [1.481, 6.513, -14.311], [1.479, 1.911, -12.563], [-0.314, 5.566, -12.512], [-1.275, 2.77, -12.39], [0.52, 8.372, -12.39], [2.484, 4.622, -12.308], [-2.214, 4.825, -10.887], [1.419, 6.424, -10.573], [0.729, 3.503, -10.525], [3.904, 4.496, -9.994], [-0.073, 2.138, -8.212], [-0.06, 6.939, -8.183], [-2.407, 2.366, -6.56], [2.202, 2.295, -6.544], [-2.32, 4.639, -4.92], [2.32, 4.639, -4.92], [4.639, 4.639, -3.28], [0.0, 4.639, -3.28], [0.0, 2.32, -1.64], [0.0, 6.959, -1.64], [2.32, 6.959, 0.0], [2.32, 2.32, 0.0], [-2.32, 4.639, 1.64], [2.32, 4.639, 1.64], [4.639, 4.639, 3.28], [0.0, 4.639, 3.28], [0.0, 2.32, 4.92], [0.0, 6.959, 4.92], [2.296, 7.064, 6.548], [2.366, 2.392, 6.564], [2.288, 4.685, 8.187], [-2.504, 4.698, 8.223], [-0.158, 0.7, 10.0], [-1.144, 3.89, 10.541], [1.769, 3.186, 10.573], [0.182, 6.827, 10.894], [-0.028, 2.114, 12.315], [3.709, 4.081, 12.393], [-1.878, 5.898, 12.405], [0.92, 4.919, 12.517], [-2.728, 3.115, 12.574], [1.852, 3.126, 14.327], [-3.667, 5.026, 14.306], [2.861, 5.834, 14.315], [-0.934, 4.007, 14.345], [-0.012, 6.823, 14.374], [0.029, 2.177, 16.149], [3.754, 4.031, 16.156], [-1.826, 5.902, 16.164], [-2.769, 3.082, 16.14], [0.948, 4.968, 16.152], [2.831, 5.89, 17.957], [1.861, 3.115, 17.938], [-3.681, 4.965, 17.955], [0.035, 6.815, 17.95], [-0.919, 4.014, 17.95], [0.944, 4.954, 19.741], [0.045, 2.165, 19.76], [3.711, 4.033, 19.74], [-1.819, 5.901, 19.736], [-2.769, 3.106, 19.746], [-0.912, 4.018, 21.543], [2.797, 5.892, 21.532], [1.872, 3.099, 21.545], [-3.669, 4.946, 21.552], [0.017, 6.839, 21.539]]}}, {"contact_face": "(311)", "contact_strains_percent": [0.4, -4.9], "area_angstrom2": 86.1, "formula": "Cd28Pt72Te32", "electron_barrier_eV": 0.37, "hole_barrier_eV": 0.87, "interface_energy_J_per_m2": 0.43, "rough_electron_barriers_at_the_semiconductors_upper_and_lower_faces_from_the_field_in_its_middle_eV": [0.27, 0.47], "k_mesh": [4, 4, 1], "largest_force_eV_per_angstrom": 0.068, "relaxation_settled": true, "thickest_mixed_layer_angstrom": 0.0, "contact_atoms": 72, "contact_atoms_over_3.6_angstrom_from_the_semiconductors": 42, "structure_from_the_learned_potential": {"lattice_angstrom": [[-9.278, 0.0, 0.0], [-4.639, -9.278, 0.0], [-0.449, -0.455, 36.413]], "species": ["Pt", "Pt", "Pt", "Pt", "Pt", "Pt", "Pt", "Pt", "Pt", "Pt", "Pt", "Pt", "Pt", "Pt", "Pt", "Pt", "Pt", "Pt", "Pt", "Pt", "Pt", "Pt", "Pt", "Te", "Te", "Te", "Te", "Cd", "Cd", "Cd", "Cd", "Te", "Te", "Te", "Te", "Cd", "Cd", "Cd", "Cd", "Te", "Te", "Te", "Te", "Cd", "Cd", "Cd", "Cd", "Te", "Te", "Te", "Te", "Cd", "Cd", "Cd", "Cd", "Te", "Te", "Te", "Te", "Cd", "Cd", "Cd", "Cd", "Te", "Te", "Te", "Te", "Cd", "Cd", "Cd", "Cd", "Te", "Te", "Te", "Te", "Cd", "Cd", "Cd", "Cd", "Te", "Te", "Te", "Te", "Pt", "Pt", "Pt", "Pt", "Pt", "Pt", "Pt", "Pt", "Pt", "Pt", "Pt", "Pt", "Pt", "Pt", "Pt", "Pt", "Pt", "Pt", "Pt", "Pt", "Pt", "Pt", "Pt", "Pt", "Pt", "Pt", "Pt", "Pt", "Pt", "Pt", "Pt", "Pt", "Pt", "Pt", "Pt", "Pt", "Pt", "Pt", "Pt", "Pt", "Pt", "Pt", "Pt", "Pt", "Pt", "Pt", "Pt", "Pt", "Pt"], "cartesian_positions_angstrom": [[-5.109, -8.504, -15.297], [-5.123, -0.574, -15.295], [-9.723, -1.889, -15.268], [-5.121, -3.236, -15.281], [-9.761, -4.547, -15.29], [-5.133, -5.85, -15.248], [-9.697, -7.213, -15.244], [-11.858, -5.903, -14.236], [-2.625, -0.601, -14.166], [-7.273, -4.538, -14.099], [-7.209, -1.886, -14.032], [-11.8, -8.53, -13.99], [-2.541, -3.279, -14.008], [-7.2, -7.206, -13.978], [-9.257, -0.562, -12.815], [-4.612, -7.126, -12.804], [-4.646, -1.969, -12.84], [-9.295, -5.892, -12.699], [-9.429, -8.596, -12.565], [-9.283, -3.218, -12.6], [-5.293, -4.555, -12.211], [-2.545, -5.082, -11.701], [-6.861, -8.91, -11.68], [-2.356, -2.376, -11.536], [-6.886, -2.54, -11.523], [-11.631, -7.674, -11.454], [-7.028, -6.36, -11.393], [-9.666, -4.706, -10.048], [-0.186, -0.025, -9.955], [-8.881, -9.238, -9.886], [-4.253, -4.693, -9.633], [-9.265, -2.385, -8.308], [-4.614, -2.258, -8.2], [-9.295, -6.927, -8.212], [-4.638, -7.054, -8.129], [-6.981, -2.319, -6.578], [-2.257, -2.314, -6.576], [-6.993, -6.953, -6.546], [-11.573, -6.967, -6.531], [-6.959, 0.0, -4.92], [-2.32, 0.0, -4.92], [-6.959, -4.639, -4.92], [-11.598, -4.639, -4.92], [-4.639, -4.639, -3.28], [-9.278, -4.639, -3.28], [0.0, 0.0, -3.28], [-4.639, 0.0, -3.28], [-4.639, -2.32, -1.64], [-9.278, -2.32, -1.64], [-4.639, -6.959, -1.64], [-9.278, -6.959, -1.64], [-11.598, -6.959, 0.0], [-6.959, -6.959, 0.0], [-6.959, -2.32, 0.0], [-2.32, -2.32, 0.0], [-11.598, -4.639, 1.64], [-6.959, -4.639, 1.64], [-6.959, 0.0, 1.64], [-2.32, 0.0, 1.64], [-9.278, -9.278, 3.28], [-4.639, -9.278, 3.28], [-4.639, -4.639, 3.28], [-9.278, -4.639, 3.28], [-9.278, -6.959, 4.92], [-4.639, -6.959, 4.92], [-4.639, -2.32, 4.92], [-9.278, -2.32, 4.92], [-2.336, -2.32, 6.557], [-6.939, -2.32, 6.544], [-11.595, -6.987, 6.548], [-6.956, -6.936, 6.549], [-6.966, -4.627, 8.204], [-6.963, -0.014, 8.207], [-2.344, -4.655, 8.221], [-6.978, -9.266, 8.224], [-9.341, -0.435, 9.88], [-9.347, -4.213, 9.878], [-4.613, -4.871, 9.943], [-9.249, -9.053, 9.946], [-6.554, -2.334, 11.203], [-2.561, -2.326, 11.449], [-7.356, -6.443, 11.417], [-11.99, -7.493, 11.429], [-9.107, -2.329, 11.914], [-4.824, -6.296, 12.315], [-9.454, -7.642, 12.331], [-4.666, -3.689, 12.451], [-4.669, -0.973, 12.445], [-9.248, -4.939, 12.502], [-4.614, -9.0, 12.506], [-2.104, -3.672, 13.623], [-2.104, -0.99, 13.634], [-6.875, -7.667, 13.675], [-11.509, -6.271, 13.684], [-11.42, -8.971, 13.754], [-6.78, -4.966, 13.754], [-6.87, -2.329, 13.782], [-8.948, -8.958, 14.944], [-4.309, -4.979, 14.94], [-8.941, -6.31, 14.947], [-4.312, -7.628, 14.932], [-8.948, -1.011, 14.947], [-8.952, -3.648, 14.937], [-4.242, -2.331, 14.949], [-11.036, -7.624, 16.23], [-6.406, -6.312, 16.227], [-11.059, -4.974, 16.108], [-6.407, -0.998, 16.191], [-6.415, -8.96, 16.111], [-6.397, -3.66, 16.197], [-1.754, -2.328, 16.198], [-13.16, -8.953, 17.436], [-8.506, -7.636, 17.429], [-3.878, -6.303, 17.386], [-8.521, -2.331, 17.41], [-3.865, -1.006, 17.399], [-8.532, -4.987, 17.422], [-3.86, -3.657, 17.431], [-1.337, -1.002, 18.662], [-10.614, -8.961, 18.675], [-6.001, -7.64, 18.636], [-10.63, -3.654, 18.654], [-6.003, -2.331, 18.623], [-10.638, -6.306, 18.643], [-5.986, -4.983, 18.684], [-3.468, -2.336, 19.868], [-8.076, -1.007, 19.931], [-8.1, -8.958, 19.884], [-3.47, -4.973, 19.876], [-8.12, -3.658, 19.864], [-12.752, -7.637, 19.842], [-8.098, -6.317, 19.891]]}, "structure_relaxed_in_r2scan": {"lattice_angstrom": [[-9.278, 0.0, 0.0], [-4.639, -9.278, 0.0], [-0.464, -0.428, 36.414]], "species": ["Pt", "Pt", "Pt", "Pt", "Pt", "Pt", "Pt", "Pt", "Pt", "Pt", "Pt", "Pt", "Pt", "Pt", "Pt", "Pt", "Pt", "Pt", "Pt", "Pt", "Pt", "Pt", "Pt", "Te", "Te", "Te", "Te", "Cd", "Cd", "Cd", "Cd", "Te", "Te", "Te", "Te", "Cd", "Cd", "Cd", "Cd", "Te", "Te", "Te", "Te", "Cd", "Cd", "Cd", "Cd", "Te", "Te", "Te", "Te", "Cd", "Cd", "Cd", "Cd", "Te", "Te", "Te", "Te", "Cd", "Cd", "Cd", "Cd", "Te", "Te", "Te", "Te", "Cd", "Cd", "Cd", "Cd", "Te", "Te", "Te", "Te", "Cd", "Cd", "Cd", "Cd", "Te", "Te", "Te", "Te", "Pt", "Pt", "Pt", "Pt", "Pt", "Pt", "Pt", "Pt", "Pt", "Pt", "Pt", "Pt", "Pt", "Pt", "Pt", "Pt", "Pt", "Pt", "Pt", "Pt", "Pt", "Pt", "Pt", "Pt", "Pt", "Pt", "Pt", "Pt", "Pt", "Pt", "Pt", "Pt", "Pt", "Pt", "Pt", "Pt", "Pt", "Pt", "Pt", "Pt", "Pt", "Pt", "Pt", "Pt", "Pt", "Pt", "Pt", "Pt", "Pt"], "cartesian_positions_angstrom": [[-5.102, -8.501, -15.316], [-5.108, -0.561, -15.302], [-9.719, -1.883, -15.23], [-5.1, -3.226, -15.282], [-9.737, -4.537, -15.311], [-5.142, -5.838, -15.283], [-9.686, -7.201, -15.248], [-11.848, -5.878, -14.26], [-2.633, -0.589, -14.142], [-7.272, -4.514, -14.088], [-7.188, -1.856, -14.048], [-11.808, -8.496, -14.035], [-2.537, -3.27, -14.028], [-7.224, -7.195, -14.033], [-9.222, -0.54, -12.772], [-4.636, -7.093, -12.852], [-4.64, -1.977, -12.82], [-9.301, -5.879, -12.684], [-9.413, -8.607, -12.568], [-9.296, -3.195, -12.594], [-5.28, -4.539, -12.219], [-2.554, -5.128, -11.711], [-6.855, -8.93, -11.667], [-2.351, -2.421, -11.524], [-6.921, -2.544, -11.543], [-11.672, -7.738, -11.493], [-6.997, -6.373, -11.451], [-9.675, -4.73, -10.069], [-0.186, -0.046, -9.935], [-8.891, -9.224, -9.888], [-4.248, -4.705, -9.645], [-9.267, -2.405, -8.286], [-4.626, -2.258, -8.195], [-9.302, -6.923, -8.188], [-4.648, -7.06, -8.116], [-6.982, -2.318, -6.58], [-2.272, -2.313, -6.58], [-7.0, -6.951, -6.547], [-11.588, -6.968, -6.536], [-6.959, 0.0, -4.92], [-2.32, 0.0, -4.92], [-6.959, -4.639, -4.92], [-11.598, -4.639, -4.92], [-4.639, -4.639, -3.28], [-9.278, -4.639, -3.28], [0.0, 0.0, -3.28], [-4.639, 0.0, -3.28], [-4.639, -2.32, -1.64], [-9.278, -2.32, -1.64], [-4.639, -6.959, -1.64], [-9.278, -6.959, -1.64], [-11.598, -6.959, 0.0], [-6.959, -6.959, 0.0], [-6.959, -2.32, 0.0], [-2.32, -2.32, 0.0], [-11.598, -4.639, 1.64], [-6.959, -4.639, 1.64], [-6.959, 0.0, 1.64], [-2.32, 0.0, 1.64], [-9.278, -9.278, 3.28], [-4.639, -9.278, 3.28], [-4.639, -4.639, 3.28], [-9.278, -4.639, 3.28], [-9.278, -6.959, 4.92], [-4.639, -6.959, 4.92], [-4.639, -2.32, 4.92], [-9.278, -2.32, 4.92], [-2.337, -2.323, 6.562], [-6.942, -2.322, 6.538], [-11.598, -6.98, 6.548], [-6.959, -6.945, 6.548], [-6.957, -4.631, 8.176], [-6.955, -0.016, 8.18], [-2.343, -4.659, 8.219], [-6.975, -9.267, 8.22], [-9.325, -0.439, 9.877], [-9.329, -4.214, 9.871], [-4.624, -4.865, 9.948], [-9.257, -9.078, 9.947], [-6.534, -2.329, 11.199], [-2.553, -2.328, 11.462], [-7.391, -6.445, 11.42], [-12.016, -7.484, 11.425], [-9.085, -2.331, 11.902], [-4.845, -6.289, 12.311], [-9.474, -7.67, 12.318], [-4.658, -3.69, 12.47], [-4.653, -0.984, 12.469], [-9.26, -4.942, 12.508], [-4.592, -9.002, 12.517], [-2.077, -3.682, 13.65], [-2.06, -0.991, 13.652], [-6.888, -7.67, 13.694], [-11.519, -6.283, 13.7], [-11.39, -8.974, 13.802], [-6.771, -4.968, 13.775], [-6.858, -2.335, 13.806], [-8.935, -8.963, 14.976], [-4.303, -4.978, 14.962], [-8.954, -6.312, 14.936], [-4.322, -7.628, 14.921], [-8.933, -1.012, 14.982], [-8.945, -3.647, 14.962], [-4.224, -2.33, 14.963], [-11.066, -7.616, 16.241], [-6.438, -6.314, 16.227], [-11.067, -4.966, 16.118], [-6.405, -0.993, 16.226], [-6.424, -8.962, 16.115], [-6.413, -3.656, 16.211], [-1.762, -2.326, 16.227], [-13.186, -8.949, 17.432], [-8.531, -7.632, 17.416], [-3.904, -6.299, 17.386], [-8.519, -2.323, 17.44], [-3.865, -1.004, 17.434], [-8.561, -4.977, 17.42], [-3.874, -3.653, 17.433], [-1.342, -0.991, 18.667], [-10.611, -8.955, 18.673], [-6.013, -7.623, 18.637], [-10.62, -3.643, 18.675], [-5.991, -2.326, 18.644], [-10.649, -6.3, 18.644], [-6.002, -4.975, 18.659], [-3.444, -2.328, 19.881], [-8.086, -0.995, 19.928], [-8.094, -8.945, 19.894], [-3.486, -4.962, 19.857], [-8.095, -3.644, 19.872], [-12.742, -7.626, 19.819], [-8.108, -6.301, 19.869]]}}], "notes_on_the_results": {"notes": ["in cell 3 the two interfaces together are rich in the semiconductor's anions, as the search could choose among a face's endings and add atoms; a real contact with fewer to draw on could have another barrier", "the search could add or remove atoms at the chemical potentials given, as if from a reservoir, and the interface energy includes what that gained; had the two crystals been their only source, with pure elements left over, the same cells would give 0.64 J/m², or less if those elements reacted in turn", "the calculated gap is 0.2 to 0.4 eV narrower than the measured one"]}, "run_times": ["structure search with the learned potential PET-MAD, 3 runs (70 to 132 atoms): 484 to 642 s each on 16 vCPUs (AMD EPYC).", "r²SCAN relaxation in our DFT code, 3 runs (70 to 132 atoms): 65 to 209 s each on 16 vCPUs (AMD EPYC).", "r²SCAN single point in our DFT code (101 atoms): 866 s on 16 vCPUs (AMD EPYC).", "r²SCAN single point in our DFT code (70 atoms): 122 s on 16 vCPUs (Intel Xeon).", "r²SCAN single point in our DFT code (132 atoms): 144 s on 60 vCPUs (AMD EPYC)."]}